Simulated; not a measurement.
{"formula": "La2NiSb4", "space_group": "P-4m2", "property": "electric field gradients and quadrupole couplings", "method": {"name": "r²SCAN+rVV10", "program": "our DFT code", "known_error": "In our tests on 74 crystals, 83 quadrupole couplings of various elements lay typically 10% from the measured ones, and within 25% four times in five, though small ones can be far off."}, "notes": ["The gradients are for atoms at rest. Vzz is the tensor's principal value of largest size. A coupling is the size of eQVzz/h, for the isotope's tabulated quadrupole moment Q (Stone, IAEA, INDC(NDS)-0833, 2021). A site's number counts its element's sites in the structure's order.", "Spin–orbit coupling is left out, which can move the gradients at and beside Sb. In our tests it moved some heavy elements' by next to nothing, and Bi's in Bi₂Se₃ by over half.", "The gradient at Ni is less sure than the known error says. In our repeats of gradients over 0.3 × 10²¹ V/m² that passed our other checks, our DFT code's and VASP's sizes differed by over a quarter at 17 of 48 sites of Ni and 12 of 44 of Ir, against 4% of all others."], "caution": "Some of these results are doubtful; see the notes after them.", "values": {"sites": {"La": {"Vzz_1e21_V_per_m2": 1.01, "asymmetry": 0.82, "isotope": "139La", "quadrupole_coupling_size_MHz": 5.04, "highest_NQR_line_MHz": 1.0}, "Ni": {"Vzz_1e21_V_per_m2": 0.79, "asymmetry": 0.0, "isotope": "61Ni", "quadrupole_coupling_size_MHz": 3.1, "highest_NQR_line_MHz": 1.55}, "Sb1": {"Vzz_1e21_V_per_m2": -42.1, "asymmetry": 0.0, "Vzz_axis": "along c", "isotope": "121Sb", "quadrupole_coupling_size_MHz": 552, "highest_NQR_line_MHz": 166}, "Sb2": {"Vzz_1e21_V_per_m2": -43.4, "asymmetry": 0.0, "Vzz_axis": "along c", "isotope": "121Sb", "quadrupole_coupling_size_MHz": 570, "highest_NQR_line_MHz": 171}, "Sb3": {"Vzz_1e21_V_per_m2": 8.18, "asymmetry": 0.35, "Vzz_axis": "along c", "isotope": "121Sb", "quadrupole_coupling_size_MHz": 107, "highest_NQR_line_MHz": 31.5}}}, "structure": {"cell": {"a": 4.39, "c": 9.921}, "sites": [["La", "2g", 0, 0.5, 0.2361], ["Ni", "1a", 0, 0, 0], ["Sb", "1c", 0.5, 0.5, 0.5], ["Sb", "1d", 0, 0, 0.5], ["Sb", "2g", 0, 0.5, 0.8824]], "relaxed_in": "r²SCAN+rVV10", "starting_structure": "a guess, made by putting other elements into another crystal's structure, and relaxing or resizing it with learned potentials"}, "ground_state": {"method": "r²SCAN+rVV10", "program": "our DFT code", "energy_above_hull_meV_per_atom": 11, "magnetic_order": "none"}, "notes_on_the_results": {"notes": ["By Löwdin's projections, Sb1's p orbital along the axis of Vzz holds 1.41 electrons, and the two across it 1.00 each on average; Sb2's p orbital along the axis of Vzz holds 1.40 electrons, and the two across it 0.98 each on average; Sb3's p orbital along the axis of Vzz holds 1.19 electrons, and the two across it 1.24 each on average. These counts move charge from anions to cations, so they compare only between sites with like neighbours, and to about 0.03 electron. In our tests such counts followed large changes of a gradient, but not always those of about 10%.", "At La and Ni, a coarser mesh of k-points may change the gradient by up to a quarter, or by 0.04 × 10²¹ V/m² where it is small.", "Where the asymmetry is near 1, Vzz's sign and axis say little."]}, "run_times": {"this_property": ["Our DFT code, r²SCAN+rVV10 single point with electric field gradients, 2 runs (7 atoms): 22 s (2,028 k-points) and 23 s (968 k-points) on 16 vCPUs (AMD EPYC).", "Our DFT code, r²SCAN+rVV10 single point (7 atoms, 486 k-points): 56 s on 4 vCPUs (AMD EPYC).", "Together these used 16 vCPU-minutes."]}}